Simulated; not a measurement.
{"material": "amorphous SiO₂/largely crystalline HfO₂ with an oxide layer of 50% Ge and 50% Mo", "family": "dipole layers between amorphous silica and largely crystalline hafnia", "design": {"dopant": "Mo", "codopant": "Ge", "share": 50}, "added_cations_1e14_per_cm2": {"Ge": 3.63, "Mo": 3.63}, "method": "Learned potentials made this structure. NEP89 quenched the two films, and PET-MAD relaxed them, and then, with every mass set to 25 u, melted the middle of the stack at 5000 K, held it at 3200 K for 4.5 ps, cooled it to 1400 K in 9 ps and then to 100 K, and relaxed it. r²SCAN at 500 eV (PAW, Γ point, dipole correction) then relaxed it for up to 12 steps, towards 0.12 eV/Å. Atoms tagged 0 stayed where the potentials put them, and those tagged 2 moved as one body. The undoped stacks' and crystalline oxides' values were calculated beforehand in the DFT code, with the same PAW files. A threshold shift is the vacuum step of a blank, which is the same stack with a layer of HfO₂, less this stack's.", "check_against_measurements": "This method missed its check: for six elements, differences between mean shifts were 0.32 V off, where 0.25 was allowed and predicting no change gives 0.44. That supports a large change's direction, and not its size. The other quantities are unchecked. No measured shift was compared for Ge. No measured shift was compared for Mo.", "limits": "There is no silicon channel, gate metal or fixed charge, and the layer was put at the interface by hand. The potentials have no explicit long-range electrostatics. PET-MAD's energies favour large dipoles more than r²SCAN's do, so it probably exaggerates differences between layers. The slab's free faces can set its gap. The melt's height is fixed by an assumed volume for each oxide, which the added thickness mostly repeats.", "note": "This is one small glass. Its step scatters from glass to glass by 0.6 to 1.2 V, depending on the layer, so only the mean of many is a prediction. A state's shares are as the DFT code divides it among the atoms, and another division would give other shares.", "zero_of_the_shifts": "The blank only adds HfO₂ to HfO₂, which should shift nothing, yet its vacuum step lies 0.26 ± 0.05 V from that of the stack with no layer, for an unknown cause. So the zero of these shifts is unsure by about that much, and those from the blank were mostly more negative than the measured ones.", "threshold_shift_of_all_cells_V": {"mean": -0.362, "standard_error": 0.067, "cells": 127, "mean_from_the_stack_with_no_layer": -0.097}, "r2SCAN": {"vacuum_step_hafnia_less_silica_eV": -2.153, "slab_gap_eV": 2.008, "highest_filled_state_shares": {"Si": 0.01, "O": 0.96, "Hf": 0.01, "Mo": 0.0, "Ge": 0.02}, "lowest_empty_state_shares": {"Si": 0.01, "O": 0.38, "Hf": 0.02, "Mo": 0.57, "Ge": 0.02}, "threshold_shift_V": 0.287, "largest_force_left_eV_per_angstrom": 0.116, "dopants": {"Ge": {"effective_coordination_number": 4.2, "oxygen_bond_angstrom": 1.77, "share_of_its_oxygens_on_Si": 0.33, "share_of_its_oxygens_on_Hf": 0.47}, "Mo": {"effective_coordination_number": 3.91, "oxygen_bond_angstrom": 1.787, "share_of_its_oxygens_on_Si": 0.38, "share_of_its_oxygens_on_Hf": 0.25}}, "Si_O_Si_bridges": 41, "oxygens_on_one_Si": 14, "O_O_bonds": 0}, "structure_from_the_learned_potentials": {"cell_angstrom": [10.5, 10.5, 30.0], "elements": "Si O O O O Si O Si O O O O O O O O Si O O O O Si Si O Si Si Si Si O O O O O O O O O Si O O O Si Si O O O Si O Si Si Si Si O O Si O O O O O O O Si Si O O Si Si O Si O O O O O O O Hf O O O O O O Hf Hf Hf Hf Hf Hf Hf O O Hf Hf Hf Hf Hf Hf Hf Hf Hf Hf O O O O O Hf O O O Hf O O Hf O O O O O O O O O O O O O Hf O O Hf O O O O O Hf O O O O O Mo O Ge O O O O O O O O Mo Mo O Ge O O O O O O Ge O O O Mo O Ge", "tags": "0000011001100101111111111000100010000001101111100111010010010100111111102211121211121211122221211111122122122111212211122212221222112222111221121111111111111111111111111111", "positions_angstrom": [[9.438, 1.567, 7.383], [3.667, 6.087, 7.542], [10.252, 8.343, 5.762], [7.912, 2.169, 7.536], [0.241, 3.894, 8.664], [9.936, 9.434, 11.984], [4.142, 5.089, 19.832], [0.986, 3.529, 7.291], [6.335, 0.138, 7.297], [6.814, 5.712, 11.837], [1.519, 2.222, 10.437], [3.45, 8.221, 9.066], [4.907, 9.695, 5.406], [1.191, 5.928, 13.111], [9.073, 8.654, 8.262], [8.796, 9.468, 15.354], [7.012, 2.402, 17.272], [8.493, 9.929, 12.546], [1.142, 5.641, 10.438], [2.528, 1.396, 12.702], [2.539, 9.201, 11.898], [6.331, 6.848, 10.814], [5.756, 2.615, 13.404], [0.498, 9.683, 16.439], [10.312, 5.035, 9.722], [6.342, 1.71, 7.653], [2.511, 9.424, 8.476], [1.383, 8.343, 5.966], [3.223, 6.634, 11.741], [2.467, 2.821, 7.413], [5.47, 8.047, 7.346], [5.261, 2.635, 6.836], [6.089, 4.12, 13.808], [9.355, 0.16, 6.602], [1.267, 4.969, 6.617], [10.402, 2.577, 6.527], [9.43, 6.233, 9.002], [3.481, 10.419, 5.817], [10.253, 1.352, 8.777], [1.729, 10.283, 9.516], [5.55, 7.942, 11.774], [2.72, 5.62, 6.296], [1.784, 2.643, 11.98], [9.428, 4.296, 10.855], [5.809, 1.938, 9.184], [6.603, 0.363, 11.091], [2.022, 5.546, 11.802], [7.583, 8.795, 6.017], [6.082, 9.27, 6.482], [5.438, 1.396, 10.648], [3.335, 0.132, 12.097], [9.015, 7.71, 9.567], [2.229, 6.995, 5.532], [0.061, 0.248, 11.29], [9.071, 9.065, 6.673], [2.196, 9.582, 5.247], [2.25, 1.769, 15.966], [1.453, 8.596, 7.572], [3.56, 4.339, 5.629], [5.34, 6.466, 9.56], [3.37, 10.364, 7.458], [9.895, 8.286, 10.826], [4.518, 7.212, 8.355], [3.714, 2.834, 6.316], [8.586, 1.949, 11.584], [8.609, 3.888, 13.363], [7.662, 0.778, 12.235], [9.359, 3.265, 12.102], [5.922, 8.883, 15.729], [0.704, 0.91, 9.977], [5.292, 2.527, 11.824], [3.457, 1.497, 5.386], [0.184, 9.863, 22.726], [3.688, 2.089, 22.934], [0.8, 0.272, 19.111], [9.97, 1.685, 16.798], [3.168, 10.481, 18.812], [7.187, 0.617, 24.315], [4.94, 8.394, 21.004], [7.183, 9.863, 22.728], [9.407, 5.663, 17.523], [7.814, 7.424, 18.34], [1.566, 5.929, 20.655], [5.435, 7.024, 24.746], [3.334, 6.748, 20.447], [3.686, 0.615, 24.314], [7.353, 4.882, 20.633], [7.473, 1.519, 20.732], [2.045, 1.938, 19.272], [1.935, 8.454, 23.211], [8.936, 3.207, 23.23], [8.934, 4.581, 24.7], [1.937, 1.767, 24.75], [6.851, 8.475, 20.015], [5.436, 8.454, 23.21], [10.455, 9.664, 20.593], [1.88, 9.145, 18.033], [4.886, 3.416, 19.222], [7.221, 5.722, 17.081], [10.046, 3.766, 16.942], [4.068, 10.234, 20.573], [7.185, 5.873, 24.325], [3.685, 5.874, 24.325], [5.589, 8.97, 18.428], [8.935, 7.023, 24.746], [5.434, 9.828, 24.678], [8.727, 9.997, 18.277], [1.933, 4.581, 24.699], [5.437, 3.206, 23.231], [2.002, 8.945, 21.039], [1.651, 2.938, 21.012], [9.191, 0.692, 20.84], [0.185, 5.873, 24.324], [0.282, 9.038, 13.33], [3.684, 4.614, 22.746], [0.186, 0.617, 24.314], [5.328, 6.517, 17.069], [3.9, 1.812, 20.241], [9.251, 5.761, 20.146], [0.184, 4.615, 22.744], [5.435, 4.582, 24.699], [7.186, 4.616, 22.744], [3.219, 8.901, 16.511], [0.186, 2.092, 22.935], [8.938, 9.826, 24.679], [1.934, 7.023, 24.744], [0.23, 7.141, 15.428], [3.686, 7.337, 22.929], [0.184, 7.337, 22.927], [8.936, 8.452, 23.211], [6.572, 6.637, 20.572], [8.845, 3.397, 21.098], [1.937, 3.206, 23.231], [8.936, 1.766, 24.752], [7.185, 7.336, 22.928], [7.188, 2.091, 22.936], [7.997, 3.612, 16.771], [8.968, 6.4, 13.348], [0.334, 4.424, 20.604], [5.438, 1.766, 24.753], [1.937, 9.828, 24.679], [7.219, 2.04, 18.831], [3.206, 2.998, 18.038], [3.681, 9.862, 22.726], [4.893, 8.276, 16.903], [0.176, 8.125, 18.945], [10.426, 8.776, 15.003], [4.033, 0.581, 10.689], [6.92, 1.452, 13.517], [3.033, 7.654, 18.768], [6.106, 0.065, 20.46], [8.776, 8.52, 20.924], [6.024, 3.229, 20.995], [3.103, 4.317, 15.562], [6.634, 4.603, 18.762], [3.965, 8.118, 12.658], [3.622, 2.781, 15.997], [5.459, 2.826, 17.128], [7.472, 5.269, 13.48], [0.342, 2.892, 12.658], [7.51, 7.673, 10.104], [0.107, 4.47, 15.26], [0.536, 3.518, 18.719], [4.618, 2.182, 14.524], [7.421, 1.054, 16.428], [9.444, 6.909, 18.813], [7.32, 5.87, 15.188], [2.612, 4.031, 11.977], [3.936, 7.499, 14.223], [9.016, 0.165, 16.739], [4.426, 9.96, 13.116], [10.375, 5.869, 14.222]]}, "structure_after_r2SCAN": {"cell_angstrom": [10.5, 10.5, 30.0], "elements": "Si O O O O Si O Si O O O O O O O O Si O O O O Si Si O Si Si Si Si O O O O O O O O O Si O O O Si Si O O O Si O Si Si Si Si O O Si O O O O O O O Si Si O O Si Si O Si O O O O O O O Hf O O O O O O Hf Hf Hf Hf Hf Hf Hf O O Hf Hf Hf Hf Hf Hf Hf Hf Hf Hf O O O O O Hf O O O Hf O O Hf O O O O O O O O O O O O O Hf O O Hf O O O O O Hf O O O O O Mo O Ge O O O O O O O O Mo Mo O Ge O O O O O O Ge O O O Mo O Ge", "tags": "0000011001100101111111111000100010000001101111100111010010010100111111102211121211121211122221211111122122122111212211122212221222112222111221121111111111111111111111111111", "positions_angstrom": [[9.438, 1.567, 7.383], [3.667, 6.087, 7.542], [10.252, 8.343, 5.762], [7.912, 2.169, 7.536], [0.241, 3.894, 8.664], [9.873, 9.472, 11.898], [3.613, 5.333, 19.526], [0.986, 3.529, 7.291], [6.335, 0.138, 7.297], [6.777, 5.618, 11.708], [1.508, 2.247, 10.42], [3.45, 8.221, 9.066], [4.907, 9.695, 5.406], [1.133, 6.044, 13.096], [9.073, 8.654, 8.262], [8.457, 9.524, 15.182], [6.582, 2.598, 17.044], [8.422, 9.947, 12.45], [1.135, 5.654, 10.435], [2.455, 1.357, 12.647], [2.506, 9.157, 11.852], [6.313, 6.838, 10.788], [5.647, 2.594, 13.334], [0.127, 9.933, 16.239], [10.311, 5.037, 9.716], [6.342, 1.71, 7.653], [2.511, 9.424, 8.476], [1.383, 8.343, 5.966], [3.207, 6.628, 11.778], [2.467, 2.821, 7.413], [5.47, 8.047, 7.346], [5.261, 2.635, 6.836], [6.025, 4.082, 13.739], [9.355, 0.16, 6.602], [1.267, 4.969, 6.617], [10.402, 2.577, 6.527], [9.43, 6.233, 9.002], [3.481, 10.419, 5.817], [10.253, 1.352, 8.777], [1.723, 10.281, 9.518], [5.568, 7.875, 11.832], [2.72, 5.62, 6.296], [1.718, 2.643, 11.975], [9.426, 4.303, 10.85], [5.779, 1.956, 9.161], [6.523, 0.352, 11.025], [1.972, 5.57, 11.822], [7.583, 8.795, 6.017], [6.082, 9.27, 6.482], [5.357, 1.384, 10.589], [3.263, 0.104, 12.024], [8.995, 7.702, 9.548], [2.229, 6.995, 5.532], [0.019, 0.289, 11.252], [9.071, 9.065, 6.673], [2.196, 9.582, 5.247], [1.904, 1.919, 15.587], [1.453, 8.596, 7.572], [3.56, 4.339, 5.629], [5.322, 6.464, 9.552], [3.37, 10.364, 7.458], [9.879, 8.296, 10.787], [4.518, 7.212, 8.355], [3.714, 2.834, 6.316], [8.496, 1.977, 11.544], [8.537, 3.903, 13.339], [7.576, 0.789, 12.158], [9.299, 3.269, 12.084], [5.601, 9.228, 15.484], [0.713, 0.926, 9.956], [5.19, 2.509, 11.76], [3.457, 1.497, 5.386], [-0.334, 10.153, 22.431], [3.17, 2.379, 22.64], [0.348, 0.52, 18.876], [9.504, 1.846, 16.501], [2.712, 10.734, 18.524], [6.669, 0.906, 24.02], [4.453, 8.661, 20.727], [6.665, 10.152, 22.433], [8.943, 5.84, 17.264], [7.358, 7.652, 18.038], [1.068, 6.171, 20.378], [4.917, 7.313, 24.451], [2.837, 6.997, 20.173], [3.168, 0.905, 24.019], [6.85, 5.133, 20.331], [6.994, 1.754, 20.482], [1.554, 2.186, 19.01], [1.417, 8.744, 22.916], [8.418, 3.497, 22.936], [8.416, 4.871, 24.405], [1.419, 2.056, 24.455], [6.355, 8.709, 19.692], [4.918, 8.743, 22.916], [9.95, 9.906, 20.29], [1.464, 9.368, 17.765], [4.368, 3.672, 18.945], [6.777, 5.925, 16.795], [9.577, 3.917, 16.713], [3.59, 10.506, 20.284], [6.667, 6.163, 24.03], [3.167, 6.164, 24.03], [5.098, 9.151, 18.112], [8.417, 7.312, 24.451], [4.916, 10.118, 24.383], [8.281, 10.205, 18.031], [1.415, 4.871, 24.404], [4.919, 3.495, 22.936], [1.503, 9.199, 20.752], [1.159, 3.214, 20.75], [8.705, 0.94, 20.587], [-0.333, 6.162, 24.029], [0.181, 9.098, 13.266], [3.166, 4.903, 22.45], [-0.332, 0.906, 24.019], [4.932, 6.75, 16.726], [3.393, 2.064, 19.996], [8.748, 6.014, 19.859], [-0.334, 4.904, 22.449], [4.917, 4.871, 24.404], [6.668, 4.905, 22.45], [2.825, 9.189, 16.239], [-0.332, 2.382, 22.64], [8.42, 10.116, 24.384], [1.416, 7.312, 24.449], [0.006, 7.306, 15.373], [3.168, 7.627, 22.634], [-0.334, 7.626, 22.632], [8.418, 8.742, 22.916], [6.055, 6.876, 20.257], [8.343, 3.656, 20.823], [1.419, 3.495, 22.936], [8.418, 2.055, 24.458], [6.667, 7.626, 22.633], [6.67, 2.381, 22.641], [7.523, 3.81, 16.483], [8.873, 6.424, 13.226], [-0.174, 4.675, 20.321], [4.92, 2.056, 24.458], [1.419, 10.118, 24.384], [6.895, 2.278, 18.586], [2.712, 3.191, 17.73], [3.163, 10.152, 22.431], [4.496, 8.509, 16.522], [-0.293, 8.352, 18.662], [10.139, 8.914, 14.886], [3.965, 0.556, 10.618], [6.815, 1.429, 13.447], [2.544, 7.846, 18.484], [5.629, 0.308, 20.124], [8.26, 8.776, 20.641], [5.514, 3.48, 20.701], [2.923, 4.416, 15.168], [6.132, 4.819, 18.478], [3.952, 8.112, 12.652], [3.302, 2.88, 15.719], [5.012, 2.968, 16.96], [7.374, 5.273, 13.363], [0.266, 2.855, 12.65], [7.493, 7.676, 10.101], [-0.03, 4.627, 15.205], [0.039, 3.704, 18.473], [4.462, 2.187, 14.413], [6.934, 1.232, 16.207], [8.985, 7.132, 18.498], [7.022, 6.093, 14.921], [2.521, 4.046, 12.038], [3.858, 7.592, 14.267], [8.524, 0.338, 16.464], [4.38, 9.96, 13.031], [10.274, 6.012, 14.149]]}, "run_times": ["melt and quench of 2 cells with the learned potential PET-MAD, 64 runs (172 atoms): 2,213 to 8,244 s each on 4 vCPUs (AMD EPYC, Intel Xeon).", "r²SCAN relaxation, 128 runs (172 atoms): 115 to 1,035 s each on 16 vCPUs (AMD EPYC, Intel Xeon).", "HSE06 single point, 4 runs (172 atoms): 483 to 725 s each on 16 vCPUs (AMD EPYC, Intel Xeon)."]}